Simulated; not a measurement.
{"formula": "Ti3PdN", "space_group": "Imma", "property": "optical response and colour of a metal", "method": {"name": "r²SCAN", "program": "dft", "known_error": "In our tests on 21 metals, its reflectance near 633 nm missed the measured one by 4 percentage points in the median, but by 19 to 28 in copper, TiN and AuAl₂, and in an earlier test by 38 in VN."}, "notes": ["The spectrum is that of independent particles, without local fields or spin–orbit coupling. The free electrons' damping isn't calculated, but taken as 0.1 eV. The transitions between bands are smeared by 0.1 eV, and their lifetimes, which would smooth peaks and dips, are left out.", "A reflectance is a flat surface's at normal incidence, and the colour is that of its mirror reflection in daylight. They and ε are means over polarisations. The film is free-standing and has that mean ε, and the sunlight is AM1.5G. The sphere is far smaller than the wavelength, and a value for a range is a mean over photon energy.", "The lowest plasmon is taken as the first energy at which ε₁ rises through zero with an ε₂ under 2, or under 5 if that zero is sharp. The strongest peak of energy loss can lie far higher. Over 8 eV ε₁ often grazes zero, so the plasmon can be many eV wide, and another zero could have counted. Its energy hasn't been tested against measurement."], "values": {"unscreened_plasma_energy_of_free_electrons_eV": 2.42, "least_unscreened_plasma_energy_over_polarisations_eV": 1.94, "polarisation_of_plasmon_and_onset": "along c", "lowest_plasmon_eV": 13.53, "interband_onset_eV": null, "reflectance_percent": {"450 nm": 48, "550 nm": 49, "633 nm": 52, "650 nm": 52}, "permittivity_at_633_nm": {"ε1": 2.9, "ε2": 21}, "interband_ε2": {"0.5 eV": 41, "0.75 eV": 38, "1 eV": 38, "1.25 eV": 33, "1.5 eV": 23, "2 eV": 20, "3 eV": 16, "5 eV": 8.3}, "colour_CIELAB": {"L*": 76, "a*": 3, "b*": 2, "C*": 3}, "sunlight_absorbed_by_an_opaque_piece_percent": 46, "daylight_through_a_10_nm_film_percent": 25, "width_of_hyperbolic_range_eV": 0.0, "absorption_of_a_small_sphere_in_water_um2_per_um3": {"400 to 700 nm": 14, "700 to 1350 nm": 5.0}, "mean_interband_ε2_from_800_to_2500_nm": 34}, "structure": {"cell": {"a": 5.808, "b": 8.149, "c": 5.778}, "sites": [["Ti", "4e", 0, 0.25, 0.0584], ["Ti", "8g", 0.25, 0.5312, 0.25], ["Pd", "4e", 0, 0.25, 0.5025], ["N", "4a", 0, 0, 0]], "relaxed_in": "r²SCAN", "starting_structure": "a calculated one from the Alexandria database"}, "ground_state": {"method": "r²SCAN", "program": "dft", "energy_above_hull_meV_per_atom": 0, "magnetic_order": "none"}, "notes_on_the_results": {"notes": ["The free electrons' plasma energy is 2.42 eV (2.4 along a, 1.9 along b and 2.9 along c). The plasmon is given for light polarised along c, where the crystal conducts best. That polarisation's ε₁ first rises through zero at 0.54 eV, but with an ε₂ of 42 that is too damped to count as a plasmon. The lowest zero that is sharp, or has little loss, is the plasmon at 13.53 eV.", "Up to 8 eV, the mean ε₂ of the transitions between bands has a local peak of 12 at 5.8 eV. For light polarised along c, the ε₂ of the transitions between bands is already over 1 at 0.3 eV, the lowest energy that is looked at, so no onset is given. A clear window, in which it stays under 1 just above the plasmon, is looked for only where the plasmon lies under 5 eV.", "At 633 nm, depending on the polarisation, it reflects 54% along a, 51% along b and 52% along c, a contrast of 3 points.", "The absorption of a small sphere of it in water has no strong, clear peak between 0.5 and 5 eV, but rises to 53 μm² per μm³ by 5 eV. The sphere's plasmon needs ε₁ near −3.5 and a small ε₂.", "From 1.20 eV to 1.76 eV, ε₁ is negative for one polarisation and positive for another, and that is the widest of several such stretches. But to count as hyperbolic it has to be larger in size than ε₂ in both, and no such range is 0.05 eV wide. Within that stretch it comes nearest at 1.46 eV, where ε is 5.8 + 23i along a, 3.4 + 24i along b and −6.5 + 24i along c."]}, "run_times": {"this_property": ["r²SCAN single point with independent-particle optics (10 atoms, 432 k-points, 83 empty bands): 25 min on 4 vCPUs (AMD EPYC)."]}}